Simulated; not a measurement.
{"formula": "ZnGa2Se4", "space_group": "I-4", "property": "refractive index and optical absorption", "method": {"name": "r²SCAN by independent particles, moved to HSE06's gap, without excitons, local fields, phonons or spin–orbit coupling", "program": "dft", "known_error": "In our tests on 54 crystals with direct gaps over 1.2 eV, it missed the refractive index measured below the gap by 3% on average, while Abbe numbers were about a quarter too high, and absorption near the edge was often only half the measured."}, "notes": ["The onsets share the error of HSE06's gap. In our tests on 150 semiconductors to which it gave 1 to 4 eV, HSE06 missed the measured gap by 0.3 eV on average, and was up to about 1 eV too narrow in ionic ones.", "The remaining notes are on the crystal's structure and ground state.", "The gap in r²SCAN is typically 20 to 30% too narrow, by our tests."], "caution": "Some of these results are doubtful; see the notes after them.", "values": {"refractive_index_at_long_wavelengths": 2.57, "electronic_permittivity": 6.62, "refractive_index_at_589_nm": 2.78, "refractive_index_at_589_nm_by_polarisation": {"across c": 2.77, "along c": 2.78}, "birefringence_at_long_wavelengths": 0.007, "birefringence_at_589_nm": 0.011, "abbe_number": null, "onset_of_direct_absorption_at_1_per_μm_eV": 2.55, "onset_above_band_gap_eV": 0.03, "onset_of_direct_absorption_at_10_per_μm_eV": 3.41, "direct_absorption_at_589_nm_per_μm": 0, "efficiency_of_an_ideal_solar_cell_0.5_μm_thick_by_direct_absorption_percent": 11.2}, "structure": {"cell": {"a": 5.565, "c": 10.942}, "sites": [["Zn", "2a", 0, 0, 0], ["Ga", "2b", 0, 0, 0.5], ["Ga", "2c", 0, 0.5, 0.25], ["Se", "8g", 0.2362, 0.2571, 0.6322]], "relaxed_in": "r²SCAN", "starting_structure": "a calculated one from the Materials Project"}, "ground_state": {"method": "r²SCAN", "program": "dft", "energy_above_hull_meV_per_atom": 0, "magnetic_order": "none"}, "notes_on_the_results": {"notes": ["Every transition is moved up by 0.48 eV, which makes the least direct gap 2.52 eV, as in HSE06. That is also its band gap.", "The transition across r²SCAN's least direct gap, at Γ, is allowed: its Kane energy 2|p|²/m is 7.4 eV, as a mean over polarisations (11 across c and 0.00 along c). That is summed over the 2 transitions within about 0.03 eV of the lowest. Another strong transition lies only 0.04 eV higher, and isn't counted.", "The polarisations' onsets lie close together: their spread, from where one reaches 1 per μm to where all do, is 0.04 eV.", "Up to 10 eV, the mean ε₂, smoothed, has peaks of 7.0 at 3.9 eV and 11 at 6.5 eV.", "The mean index rises by 0.2559 from 656 to 486 nm, for an Abbe number of 6.9, which doesn't count, since the crystal absorbs at or near those wavelengths.", "Sunlight (AM1.5G) offers 6.0 mA/cm² above the band gap of 2.52 eV, of which a film 500 nm thick on a mirror, with no reflection at its front, absorbs 5.5. With only the radiative loss of a perfect absorber with that gap, a film's efficiency would be 11.2%.", "Spin–orbit coupling, which is left out, narrows the least direct gap by 0.15 eV, and may move the onsets by as much."]}, "run_times": {"this_property": ["HSE06 single point with band energies (7 atoms, 4×4×4 k-mesh, bands at 2 k-points): 30 s on 16 vCPUs (AMD EPYC).", "r²SCAN single point with independent-particle optics, 2 runs (7 atoms, 5×5×5 k-mesh): 21 s (1 k-point for the optics, 13 empty bands) and 3.5 min (32 empty bands) on 4 vCPUs (AMD EPYC).", "Together these used 23 vCPU-minutes."]}}